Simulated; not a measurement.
{"formula": "YSF", "space_group": "P4/nmm", "property": "effective masses", "method": {"name": "r²SCAN without spin–orbit coupling or phonons, as the bare bands' conductivity masses, averaged over each edge's carriers at 300 K", "program": "The DFT code and BoltzTraP2 26.3.1", "known_error": "In our tests against HSE06 with spin–orbit coupling, r²SCAN's mean masses were 8% off for the electrons of 12 semiconductors and 13% off for the holes of nine, which were mostly too light."}, "notes": ["A carrier's mass is the harmonic mean over directions.", "The distance to the next band is the least at one k-point, among the states within 0.1 eV of the edge.", "Spin–orbit coupling splits a degenerate valence top, and can make the holes' density-of-states mass lighter.", "The remaining notes are on the crystal's structure and ground state.", "The gap in r²SCAN is typically 20 to 30% too narrow, by our tests."], "caution": "The crystal's structure or ground state is in some doubt; see the notes after the results.", "values": {"electron_mass_mₑ": 0.41, "electron_masses_by_direction_mₑ": {"in the ab plane": 0.32, "along c": 0.98}, "electron_density_of_states_mass_mₑ": 0.46, "effective_density_of_conduction_states_at_300_K_per_cm3": 7.8e+18, "conduction_bottom_at": "Γ", "distance_to_the_next_conduction_band_eV": 1.48, "hole_mass_mₑ": 0.72, "hole_masses_by_direction_mₑ": {"in the ab plane": 0.5, "along c": 7.8}, "hole_density_of_states_mass_mₑ": 2.0, "effective_density_of_valence_states_at_300_K_per_cm3": 7e+19, "valence_top_at": "Γ", "distance_to_the_next_valence_band_eV": 0.0}, "structure": {"origin_choice": 2, "cell": {"a": 3.777, "c": 6.82}, "sites": [["Y", "2c", 0.25, 0.25, 0.227], ["S", "2c", 0.25, 0.25, 0.6457], ["F", "2a", 0.75, 0.25, 0]], "relaxed_in": "r²SCAN", "starting_structure": "a calculated one from the Materials Project"}, "ground_state": {"method": "r²SCAN", "program": "dft", "energy_above_hull_meV_per_atom": 0, "magnetic_order": "none"}, "notes_on_the_results": {"notes": ["Two bands meet at the valence top.", "The remaining notes are on the crystal's structure and ground state.", "Only estimates put some other structures of this formula higher, so one may still be lower. They rest partly on a stored DFT result in the DFT code's r²SCAN, and partly on a structure that a learned potential relaxed, and DFT didn't."]}, "run_times": {"this_property": ["r²SCAN single point with band energies, 7 runs (6 atoms, 100 k-points): from 3 s (bands at 141 k-points) to 15 s (bands at 320 k-points) on 4 vCPUs, summing to 57 s.", "BoltzTraP2, band interpolation and Boltzmann transport (6 atoms, 4 bands, 624 irreducible k-points): 21 s on 4 vCPUs (AMD EPYC).", "Together these used 5.2 vCPU-minutes."]}}